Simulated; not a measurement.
{"formula": "LaCoAsN", "space_group": "P4/nmm", "property": "electric field gradients and quadrupole couplings", "method": {"name": "r²SCAN", "program": "dft", "known_error": "In our tests on 74 crystals, none a known magnet or with a U, 83 quadrupole couplings lay typically 10% from the measured ones, but small ones can be far off, and in four salts with nearly degenerate d orbitals Fe's Mössbauer splittings were mostly 1.6 to 3 times too large."}, "notes": ["The gradients are for atoms at rest. Vzz is the tensor's principal value of largest size. A coupling is the size of eQVzz/h, for the isotope's tabulated quadrupole moment Q (Stone, IAEA, INDC(NDS)-0833, 2021).", "The gradients are those of the magnetic state, whose order, uneven filling of the orbitals or slight distortion can give a site a gradient or an asymmetry that the structure's symmetry forbids. Where it makes a site's atoms differ, the largest is given. An NQR line leaves out the hyperfine field of that order, which would split it.", "The remaining notes are on the crystal's structure and ground state.", "r²SCAN can give a metal moments that are too large, or that the real one lacks, and can choose the wrong order."], "caution": "Some of these results are doubtful; see the notes after them.", "values": {"sites": {"La": {"Vzz_1e21_V_per_m2": -7.1, "asymmetry": 0.0, "isotope": "139La", "quadrupole_coupling_size_MHz": 35.4, "highest_NQR_line_MHz": 7.58}, "Co": {"Vzz_1e21_V_per_m2": -2.55, "asymmetry": 0.0, "isotope": "59Co", "quadrupole_coupling_size_MHz": 25.9, "highest_NQR_line_MHz": 5.55}, "As": {"Vzz_1e21_V_per_m2": 15.6, "asymmetry": 0.0, "Vzz_axis": "along c (towards a neighbouring N)", "isotope": "75As", "quadrupole_coupling_size_MHz": 118, "highest_NQR_line_MHz": 58.8}, "N": {"Vzz_1e21_V_per_m2": 3.5, "asymmetry": 0.0, "isotope": "14N", "quadrupole_coupling_size_MHz": 1.73, "highest_NQR_line_MHz": 1.3}}}, "structure": {"origin_choice": 2, "cell": {"a": 3.882, "c": 8.372}, "sites": [["La", "2c", 0.25, 0.25, 0.3384], ["Co", "2a", 0.75, 0.25, 0], ["As", "2c", 0.25, 0.25, 0.8564], ["N", "2c", 0.25, 0.25, 0.6277]], "relaxed_in": "r²SCAN", "starting_structure": "a guess, made by putting other elements into another crystal's structure, and relaxing or resizing it with learned potentials"}, "ground_state": {"method": "r²SCAN", "program": "dft", "energy_above_hull_meV_per_atom": 0, "magnetic_order": "ferromagnetic", "kind_of_order_is_decided_in_this_method": false}, "notes_on_the_results": {"notes": ["By Löwdin's projections, As's p orbital along the axis of Vzz holds 0.94 electrons, and the two across it 1.27 each on average. These counts move charge from anions to cations, so they compare only between sites with like neighbours, and to about 0.03 electron. In our tests such counts followed large changes of a gradient, but not always those of about 10%.", "At La, Co and N, a coarser mesh of k-points may change the gradient by up to a quarter, or by 0.04 × 10²¹ V/m² where it is small.", "The remaining notes are on the crystal's structure and ground state.", "The magnetic order is undecided, since the lowest states are too close to rank with confidence."]}, "run_times": {"this_property": ["r²SCAN single point with electric field gradients, 2 runs (8 atoms, spin-polarised): 27 s (1,440 k-points) and 40 s (3,150 k-points) on 16 vCPUs (AMD EPYC).", "r²SCAN single point (8 atoms, 800 k-points, spin-polarised): 73 s on 4 vCPUs (AMD EPYC).", "Together these used 23 vCPU-minutes."]}}